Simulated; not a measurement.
{"conductor": "Al (fcc)", "boundary": "Σ11 (332)[1-10] symmetric tilt boundary", "disorientation_deg": 50.5, "guest": "Si", "series": ["The resistance that guests add to the Σ11 (332)[1-10] symmetric tilt boundary of Al (fcc)", "The resistance that Si adds to conductors' grain boundaries"], "method": "Landauer transmission at zero bias between two semi-infinite perfect crystals, from plane-wave PAW DFT in our DFT code, in r²SCAN, PBEsol and LAK (the meta-GGA of Lebeda, Aschebrock and Kümmel), all on one structure. The junction's potential comes from a slab of 118 atoms, with about 15 Å or more of each crystal, k-points that span 38 Å or more, a Gaussian smearing of 0.1 eV and no search for lower electronic states. Each crystal's potential comes from a bulk run of its own. The plane waves fade out smoothly around 300 eV in r²SCAN, 300 eV in PBEsol and 570 eV in LAK. The conductance per area, G, is averaged over the electrons' energies at 300 K, with the atoms at rest, and is summed over 973 inequivalent k-points in r²SCAN, which the program refined. With G₁ and G₂ the perfect crystals' ballistic conductances, the specific resistance is 1/G − (1/G₁ + 1/G₂)/2, a formula that takes the arriving electrons' directions to be randomised. 1 fΩ m² is 10⁻¹⁵ Ω m². Those sizes and methods are of the cell with 2.67 guests per nm². The clean boundary has the same cutoffs, in its own repeat.", "structure_found_by": "The clean boundary is flat, ordered and at 0 K. 1,744 trials on interatomic potentials, ranked by the learned potential PET-MAD, proposed its forms. r²SCAN relaxed the best in a periodic bicrystal, whose boundaries are about 15 Å apart, and this is the lowest that ended soundly, or the simplest that ties with it. It was then set between two perfect crystals at r²SCAN's lattice, which were held at the offset of that bicrystal's grains, and r²SCAN relaxed the 21 Å between them again, in a slab with about 7 Å or more of each. At 0.89 guests per nm², a learned potential proposed the guest's sites, r²SCAN relaxed 8 of them, and the lowest sound one was taken. Each denser cell starts from that site in a smaller repeat, with no new search, so it needn't be the lowest form at its coverage, and whether it would form wasn't calculated. Every cell was relaxed as a bicrystal with guests at one of its two boundaries, whose grains could part and slide, and then between perfect crystals as the clean one was. The guests are an ordered array, and not a random one. The dilute guest had no moment over 0.1 μB, so no cell has spin.", "tests": "On 15 ordered grain boundaries in 11 conductors, 25 Å of each crystal in the slab changed the resistance by at most 0.5%. Relaxing a region about 10 Å thicker around each of those boundaries changed its resistance by at most 2%. As a second code, SIESTA with TBtrans repeated 200 of our smaller ordered boundaries in PBEsol, on the same structures and by the same formula. Of those, 95 had a guest, and 183 were drawn at random. It gave no result on 2 more. Our DFT code's whole resistance differed from SIESTA's by a median 1.3%, and by at most 20%. In seven null tests, in which the guest was the host's own atom in a shaken supercell, the resistance came within 1.5% of the clean boundary's, and our margin for a real change is twice that. Without the refined run, what the guests add in the main method moved by a median 0.2% of the clean boundary's resistance, and by at most 3%, in 51 cells of 19 cases. A null test at copper's coherent twin was then 3.6% off, so without that run the margin is 7% at a boundary that reflects under a tenth.", "lab_check": "We found no usable measurement of what a known amount of an impurity adds to a boundary's resistance. On elemental metals' clean boundaries this method missed its lab check, as in earlier studies, since real polycrystals resisted up to several times as much.", "the_dilute_site": {"about": "In r²SCAN, PBEsol and RPBE, on r²SCAN's structures, scaled to each method's lattice, at a fixed length and at 0 K. A negative energy favours the boundary over the guest's lowest site in the bulk. In 20 tests, twice the area moved such an energy by about 0.04 eV on average (3 to 6% of the mean size), and by 0.2 eV at most. The lab check above isn't of these energies.", "sort": "in place of Al", "distance_from_the_boundary's_plane_A": 0.64, "segregation_energy_eV": {"r²SCAN": -0.32, "PBEsol": -0.25, "RPBE": -0.24}}, "by_coverage": [{"guests_per_nm2": 0.89, "guests'_spacing_along_their_rows_and_between_those_A": [8.5, 13.3], "doubts": ["Some of these results are doubtful; see the notes after them."], "results": {"r²SCAN": {"specific_resistance_fOhm_m2": 0.363, "conductance_per_fOhm_m2": 0.924, "perfect_crystal's_ballistic_conductance_per_fOhm_m2": 1.39, "percent_of_channels_reflected": 33.5, "program's_estimate_of_the_k_sum's_error_in_the_conductance_percent": 0.8}, "PBEsol": {"specific_resistance_fOhm_m2": 0.31, "conductance_per_fOhm_m2": 1.008, "perfect_crystal's_ballistic_conductance_per_fOhm_m2": 1.46, "percent_of_channels_reflected": 31.2, "program's_estimate_of_the_k_sum's_error_in_the_conductance_percent": 0.7}, "LAK": {"specific_resistance_fOhm_m2": 0.378, "conductance_per_fOhm_m2": 0.8986, "perfect_crystal's_ballistic_conductance_per_fOhm_m2": 1.36, "percent_of_channels_reflected": 33.9, "program's_estimate_of_the_k_sum's_error_in_the_conductance_percent": 0.8}}, "clean_boundary's_specific_resistance_fOhm_m2": {"r²SCAN": 0.367, "PBEsol": 0.311, "LAK": 0.381}, "added_resistance_fOhm_m2": {"r²SCAN": -0.004, "PBEsol": -0.001, "LAK": -0.003}, "added_as_percent_of_the_clean": {"r²SCAN": -1, "PBEsol": 0, "LAK": -1}, "agreement": "The change is within our margin of 3% in every method.", "in_r²SCAN": {"guest's_neighbours_within_1.25_times_its_shortest_bonds_A": {"Al": [2.59, 2.64, 2.68, 2.68, 2.76, 2.76, 2.77, 2.77, 2.82, 2.82]}, "widening_over_the_clean_boundary_A": -0.04, "grains'_slide_from_the_start_A": 0.03, "largest_change_in_a_distance_under_3.5_A_from_the_start_A": 0.08, "guest's_Bader_charge_e": "left out, as the program doubted its basins"}, "notes_on_the_results": {"doubts": ["In r²SCAN and PBEsol and LAK this cell or the clean one lacks the second, refined self-consistent run, so their difference is less sure."]}}, {"guests_per_nm2": 2.67, "guests'_spacing_along_their_rows_and_between_those_A": [2.8, 13.3], "doubts": ["Some of these results are doubtful; see the notes after them."], "results": {"r²SCAN": {"specific_resistance_fOhm_m2": 0.351, "conductance_per_fOhm_m2": 0.9342, "perfect_crystal's_ballistic_conductance_per_fOhm_m2": 1.39, "percent_of_channels_reflected": 32.8, "program's_estimate_of_the_k_sum's_error_in_the_conductance_percent": 0.6}, "PBEsol": {"specific_resistance_fOhm_m2": 0.299, "conductance_per_fOhm_m2": 1.019, "perfect_crystal's_ballistic_conductance_per_fOhm_m2": 1.46, "percent_of_channels_reflected": 30.4, "program's_estimate_of_the_k_sum's_error_in_the_conductance_percent": 0.7}, "LAK": {"specific_resistance_fOhm_m2": 0.365, "conductance_per_fOhm_m2": 0.9096, "perfect_crystal's_ballistic_conductance_per_fOhm_m2": 1.36, "percent_of_channels_reflected": 33.2, "program's_estimate_of_the_k_sum's_error_in_the_conductance_percent": 0.5}}, "clean_boundary's_specific_resistance_fOhm_m2": {"r²SCAN": 0.367, "PBEsol": 0.311, "LAK": 0.381}, "added_resistance_fOhm_m2": {"r²SCAN": -0.016, "PBEsol": -0.012, "LAK": -0.016}, "added_as_percent_of_the_clean": {"r²SCAN": -4, "PBEsol": -4, "LAK": -4}, "agreement": "All 3 methods with a value have it lower the resistance, by 4%.", "in_r²SCAN": {"guest's_neighbours_within_1.25_times_its_shortest_bonds_A": {"Al": [2.56, 2.61, 2.65, 2.65, 2.72, 2.72, 2.72, 2.72], "Si": [2.82, 2.82]}, "widening_over_the_clean_boundary_A": -0.11, "grains'_slide_from_the_start_A": 0.13, "largest_change_in_a_distance_under_3.5_A_from_the_start_A": 0.17, "guest's_Bader_charge_e": "left out, as the program doubted its basins"}, "notes_on_the_results": {"doubts": ["In r²SCAN and PBEsol and LAK this cell or the clean one lacks the second, refined self-consistent run, so their difference is less sure."]}}], "the_boundary": {"about": "In r²SCAN, for the clean boundary in the periodic bicrystal. A bond joins atoms within 3.41 Å. An atom is disturbed if its neighbours lie, as a root mean square, over a tenth of the shortest bond from their places in either grain.", "lattice_constants_A": [3.995, 3.995, 3.995], "energy_J_m2": 0.542, "excess_volume_A3_per_A2": 0.36, "repeat's_area_A2": 37.4, "the_boundary's_plane_is": "a glide plane", "disturbed_atoms_per_nm2": 32.1, "net_bonds_missing_per_nm2": 16.0, "shortest_distances_A": {"bicrystal": {"Al–Al": 2.66}, "bulk": {"Al–Al": 2.82}}}, "structure_at_2.67_guests_per_nm2": {"guest's_place_among_the_atoms_between_counted_from_0": 23, "repeat_in_the_plane_A": [[2.8246, 0.0, 0.0], [0.0, 13.2488, 0.0]], "lower_crystal": {"fills_the_heights_below_A": 4.482, "vectors_A": [[-2.8246, 0.0, 0.0], [0.0, -13.2488, 0.0], [1.4123, 2.4089, 0.4258]], "atoms_A": [["Al", 0.713, 8.736, 7.25]]}, "atoms_between_A": [["Al", 0.713, 7.54, 4.705], ["Al", 2.125, 9.944, 5.145], ["Al", 0.713, 12.346, 5.567], ["Al", 2.125, 1.504, 5.988], ["Al", 0.713, 3.912, 6.413], ["Al", 2.125, 6.328, 6.829], ["Al", 0.713, 8.751, 7.28], ["Al", 2.125, 11.157, 7.723], ["Al", 0.713, 0.312, 8.138], ["Al", 2.125, 2.706, 8.574], ["Al", 0.713, 5.127, 8.977], ["Al", 2.125, 7.543, 9.39], ["Al", 0.713, 9.963, 9.857], ["Al", 2.125, 12.37, 10.294], ["Al", 0.713, 1.488, 10.726], ["Al", 2.125, 3.943, 11.098], ["Al", 0.713, 6.346, 11.539], ["Al", 2.125, 8.707, 11.936], ["Al", 0.713, 11.186, 12.421], ["Al", 2.125, 0.281, 13.014], ["Al", 0.713, 2.721, 13.185], ["Al", 2.125, 5.242, 13.671], ["Al", 0.713, 7.576, 14.201], ["Si", 2.125, 9.898, 14.255], ["Al", 2.125, 3.254, 15.458], ["Al", 0.713, 0.82, 15.494], ["Al", 2.125, 11.724, 16.042], ["Al", 0.713, 9.233, 16.48], ["Al", 2.125, 6.771, 16.621], ["Al", 0.713, 4.489, 17.422], ["Al", 2.125, 1.953, 17.818], ["Al", 0.713, 12.838, 18.199], ["Al", 2.125, 10.421, 18.587], ["Al", 0.713, 7.974, 18.961], ["Al", 2.125, 5.63, 19.498], ["Al", 0.713, 3.194, 19.924], ["Al", 2.125, 0.774, 20.36], ["Al", 0.713, 11.61, 20.742], ["Al", 2.125, 9.195, 21.135], ["Al", 0.713, 6.816, 21.615], ["Al", 2.125, 4.401, 22.039], ["Al", 0.713, 1.986, 22.473], ["Al", 2.125, 12.811, 22.907], ["Al", 0.713, 10.398, 23.317], ["Al", 2.125, 8.003, 23.754], ["Al", 0.713, 5.59, 24.179], ["Al", 2.125, 3.184, 24.604], ["Al", 0.713, 0.776, 25.039]], "upper_crystal": {"fills_the_heights_above_A": 25.26, "vectors_A": [[2.8246, 0.0, 0.0], [0.0, 13.2488, 0.0], [-1.4123, -2.4089, 0.4258]], "atoms_A": [["Al", 2.125, 4.385, 22.066]]}}, "run_times": ["r²SCAN relaxation between two leads, in our DFT code (80 atoms): 9 s on one H200.", "r²SCAN relaxation of a bicrystal and its third vector, in our DFT code (204 atoms): 10 s on one H100.", "r²SCAN relaxation of a bicrystal and its third vector, in our DFT code (204 atoms): 18 s on 32 vCPUs (AMD EPYC).", "r²SCAN relaxation between two leads, in our DFT code, 2 runs (80 to 240 atoms): 8 to 21 s each on one H100.", "r²SCAN transmission in our DFT code, 2 runs (118 to 354 atoms): 71 to 275 s each on one H100.", "PBEsol transmission in our DFT code, 2 runs (118 to 354 atoms): 83 to 276 s each on one H100.", "LAK transmission in our DFT code, 2 runs (118 to 354 atoms): 114 to 504 s each on one H100.", "r²SCAN transmission in our DFT code (118 atoms): 287 s on 32 vCPUs (AMD EPYC).", "PBEsol transmission in our DFT code (118 atoms): 241 s on 32 vCPUs (AMD EPYC).", "LAK transmission in our DFT code (118 atoms): 1,239 s on 32 vCPUs (Intel Xeon).", "r²SCAN relaxation of a bicrystal and its third vector, in our DFT code, 2 runs (68 atoms): 21 to 43 s each on 16 vCPUs (AMD EPYC 9755, Intel Xeon)."]}